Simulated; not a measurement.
{"formula": "Zr6Sn2C", "space_group": "Fm-3m", "property": "optical response and colour of a metal", "method": {"name": "r²SCAN", "program": "dft", "known_error": "In our tests on 21 metals, its reflectance near 633 nm missed the measured one by 4 percentage points in the median, but by 19 to 28 in copper, TiN and AuAl₂, and in an earlier test by 38 in VN."}, "notes": ["The spectrum is that of independent particles, without local fields or spin–orbit coupling. The free electrons' damping isn't calculated, but taken as 0.1 eV. The transitions between bands are smeared by 0.1 eV, and their lifetimes, which would smooth peaks and dips, are left out.", "A reflectance is a flat surface's at normal incidence, and the colour is that of its mirror reflection in daylight. They and ε are means over polarisations. The film is free-standing and has that mean ε, and the sunlight is AM1.5G. The sphere is far smaller than the wavelength, and a value for a range is a mean over photon energy. The dip is the lowest clear local minimum from 390 to 750 nm, and its place is only rough.", "The lowest plasmon is taken as the first energy at which ε₁ rises through zero with an ε₂ under 2, or under 5 if that zero is sharp. The strongest peak of energy loss can lie far higher. Over 8 eV ε₁ often grazes zero, so the plasmon can be many eV wide, and another zero could have counted. Its energy hasn't been tested against measurement."], "structure": {"cell": {"a": 9.037}, "sites": [["Zr", "24e", 0.2535, 0, 0], ["Sn", "8c", 0.25, 0.25, 0.25], ["C", "4a", 0, 0, 0]], "relaxed_in": "r²SCAN", "starting_structure": "a calculated one from the Alexandria database"}, "values": {"unscreened_plasma_energy_of_free_electrons_eV": 1.59, "lowest_plasmon_eV": 16.84, "interband_onset_eV": null, "reflectance_percent": {"450 nm": 47, "550 nm": 49, "633 nm": 48, "650 nm": 47}, "permittivity_at_633_nm": {"ε1": 8.0, "ε2": 19}, "dip_in_reflectance": {"wavelength_nm": 480, "reflectance_percent": 45}, "interband_ε2": {"0.5 eV": 102, "0.75 eV": 57, "1 eV": 24, "1.25 eV": 30, "1.5 eV": 18, "2 eV": 19, "3 eV": 19, "5 eV": 12}, "colour_CIELAB": {"L*": 75, "a*": 0, "b*": 2, "C*": 2}, "sunlight_absorbed_by_an_opaque_piece_percent": 47, "daylight_through_a_10_nm_film_percent": 24, "absorption_of_a_small_sphere_in_water_um2_per_um3": {"400 to 700 nm": 12, "700 to 1350 nm": 6.2}, "mean_interband_ε2_from_800_to_2500_nm": 44}, "ground_state": {"method": "r²SCAN", "program": "dft", "energy_above_hull_meV_per_atom": 95, "magnetic_order": "none"}, "notes_on_the_results": {"notes": ["The mean ε₁ first rises through zero at 0.95 eV, but with an ε₂ of 23 that is too damped to count as a plasmon. The lowest zero that is sharp, or has little loss, is the plasmon at 16.84 eV.", "Up to 8 eV, the mean ε₂ of the transitions between bands has local peaks of 105 at 0.5 eV, 19 at 2.1 eV and 14 at 5.2 eV. It is already over 1 at 0.3 eV, the lowest energy that is looked at, so no onset is given. A clear window, in which it stays under 1 just above the plasmon, is looked for only where the plasmon lies under 5 eV.", "Between 0.5 and 5 eV, a small sphere of it in water absorbs with its most prominent peak at 4.32 eV, where its cross-section for each volume is 47 μm² per μm³ and ε is −0.61 + 8.8i. The sphere's plasmon needs ε₁ near −3.5 and a small ε₂."]}, "run_times": {"this_property": ["r²SCAN single point with independent-particle optics (9 atoms, 7×7×7 k-mesh, 137 bands, k·p interpolation between the k-points): 37 s on 4 vCPUs (AMD EPYC)."]}}